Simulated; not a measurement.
{"formula": "Gd3UO4Br4", "space_group": "Amm2", "property": "electric field gradients and quadrupole couplings", "method": {"name": "r²SCAN+rVV10", "program": "dft", "known_error": "In our tests on 74 crystals, none a known magnet or with a U, 83 quadrupole couplings lay typically 10% from the measured ones, but small ones can be far off, and in four salts with nearly degenerate d orbitals Fe's Mössbauer splittings were mostly 1.6 to 3 times too large."}, "notes": ["The gradients are for atoms at rest. Vzz is the tensor's principal value of largest size. A coupling is the size of eQVzz/h, for the isotope's tabulated quadrupole moment Q (Stone, IAEA, INDC(NDS)-0833, 2021). A site's number counts its element's sites in the structure's order.", "Spin–orbit coupling is left out, which can move the gradients at and beside Gd and U. In our tests it moved some heavy elements' by next to nothing, and Bi's in Bi₂Se₃ by over half.", "The gradient at Gd1 and Gd2 is less sure than the known error says: in our tests on three metals, Gd's was 0.4 to 1.6 times the measured one.", "The gradients are those of the magnetic state, whose order, uneven filling of the orbitals or slight distortion can give a site a gradient or an asymmetry that the structure's symmetry forbids. Where it makes a site's atoms differ, the largest is given. An NQR line leaves out the hyperfine field of that order, which would split it.", "The remaining notes are on the crystal's structure and ground state.", "A partly filled 5f shell has several states in r²SCAN, and a calculation can end in one that is up to 0.1 eV per atom above the lowest, with another gap and another ranking of the magnetic orders.", "The ground state's moments on uranium are the spins alone, without the orbital moments that spin–orbit coupling brings. The real moments on uranium, and their order, may be quite different, or they may vanish.", "r²SCAN puts the filled 5f levels of uranium too high and the empty ones too low, so the real gap may be much wider than r²SCAN's, as it was by 1.5 to 2 eV in our tests of three dioxides.", "r²SCAN+rVV10 can choose the wrong magnetic order, or give one to a crystal that really has none."], "values": {"sites": {"Gd1": {"Vzz_1e21_V_per_m2": 15.8, "asymmetry": 0.14, "isotope": "155Gd", "quadrupole_coupling_size_MHz": 486, "highest_NQR_line_MHz": 244}, "Gd2": {"Vzz_1e21_V_per_m2": 16.2, "asymmetry": 0.02, "isotope": "155Gd", "quadrupole_coupling_size_MHz": 496, "highest_NQR_line_MHz": 248}, "U": {"Vzz_1e21_V_per_m2": null}, "O1": {"Vzz_1e21_V_per_m2": 0.41, "asymmetry": 0.64, "isotope": "17O", "quadrupole_coupling_size_MHz": 0.256, "highest_NQR_line_MHz": 0.072}, "O2": {"Vzz_1e21_V_per_m2": -0.66, "asymmetry": 0.72, "isotope": "17O", "quadrupole_coupling_size_MHz": 0.406, "highest_NQR_line_MHz": 0.113}, "O3": {"Vzz_1e21_V_per_m2": 0.58, "asymmetry": 0.74, "isotope": "17O", "quadrupole_coupling_size_MHz": 0.362, "highest_NQR_line_MHz": 0.1}, "Br1": {"Vzz_1e21_V_per_m2": -4.55, "asymmetry": 0.18, "Vzz_axis": "along c", "isotope": "79Br", "quadrupole_coupling_size_MHz": 33.9, "highest_NQR_line_MHz": 17.1}, "Br2": {"Vzz_1e21_V_per_m2": -8.1, "asymmetry": 0.0, "Vzz_axis": "along c", "isotope": "79Br", "quadrupole_coupling_size_MHz": 60.5, "highest_NQR_line_MHz": 30.2}, "Br3": {"Vzz_1e21_V_per_m2": -4.8, "asymmetry": 0.09, "Vzz_axis": "at 61° to its shortest bond (to Gd)", "isotope": "79Br", "quadrupole_coupling_size_MHz": 35.8, "highest_NQR_line_MHz": 17.9}}}, "structure": {"cell": {"a": 3.917, "b": 7.865, "c": 15.756}, "sites": [["Gd", "2a", 0, 0, 0], ["Gd", "4e", 0.5, 0.2514, 0.1439], ["U", "2a", 0, 0, 0.4881], ["O", "2b", 0.5, 0, 0.0729], ["O", "2b", 0.5, 0, 0.57], ["O", "4d", 0, 0.2509, 0.5713], ["Br", "2a", 0, 0, 0.2463], ["Br", "2a", 0, 0, 0.7421], ["Br", "4e", 0.5, 0.2398, 0.8969]], "relaxed_in": "r²SCAN+rVV10", "starting_structure": "a calculated one, made by putting other elements into a structure from the Materials Project or the Crystallography Open Database and relaxing it with the learned potential PET-OMat"}, "ground_state": {"method": "r²SCAN+rVV10", "program": "dft", "energy_above_hull_meV_per_atom": 10, "magnetic_order": "antiferromagnetic"}, "notes_on_the_results": {"notes": ["In 10²¹ V/m², Vzz comes out as +19.1 (asymmetry 0.16) at U. That isn't given as a value, since the f shell may be partly filled, and this calculation can't be relied on for which of its orbitals are filled.", "By Löwdin's projections, Br1's p orbital along the axis of Vzz holds 1.83 electrons, and the two across it 1.81 each on average; Br2's p orbital along the axis of Vzz holds 1.84 electrons, and the two across it 1.79 each on average; Br3's p orbital along the axis of Vzz holds 1.82 electrons, and the two across it 1.78 each on average. These counts move charge from anions to cations, so they compare only between sites with like neighbours, and to about 0.03 electron. In our tests an imbalance of under 0.2 electron followed the gradient poorly.", "The remaining notes are on the crystal's structure and ground state.", "In rougher runs, whose k-points may differ, another magnetic order lies only 3.2 meV per Gd or U atom above the one that is given, and has a gap in r²SCAN+rVV10 that is about 0.5 eV narrower."]}, "run_times": {"this_property": ["r²SCAN+rVV10 single point with electric field gradients (24 atoms, 96 k-points, spin-polarised): 15 min on 16 vCPUs (Intel Xeon).", "r²SCAN+rVV10 single point (24 atoms, 96 k-points, spin-polarised): 7.3 min on 16 vCPUs (Intel Xeon).", "Together these used 5.9 vCPU-hours."]}}